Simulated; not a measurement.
{"formula": "Y6SnSb2Te3", "space_group": "C2/m", "property": "Mössbauer parameters", "of": {"nucleus": "121Sb"}, "method": {"name": "r²SCAN+rVV10", "program": "dft", "known_error": "In our tests its isomer shifts missed 16 measured ones by 0.5 mm/s on average, and its quadrupole couplings missed 83 measured ones of various elements, three of them Sb's, by 10% in the median."}, "notes": ["The parameters are for atoms at rest. Velocities are for the γ ray of 37.13 keV. The coupling is eQVzz, for the ground level's tabulated quadrupole moment Q of −543 mb (Stone, IAEA, INDC(NDS)-0833, 2021).", "The isomer shift is against InSb, from the density at the nucleus by a straight line that is fitted to the measured shifts of 16 sites. In our tests that line put InSb itself at +0.47 mm/s, and not at zero. How well it ranks similar crystals hasn't been tested.", "Spin–orbit coupling is left out, which can move the gradients at and beside Sn, Sb and Te. In our tests it moved some heavy elements' by next to nothing, and Bi's in Bi₂Se₃ by over half."], "caution": "Some of these results are doubtful; see the notes after them.", "values": {"sites": {"Sb": {"isomer_shift_mm_per_s": 1.67, "quadrupole_coupling_mm_per_s": -0.72, "Vzz_1e21_V_per_m2": 1.64, "asymmetry": 0.3, "Vzz_axis": "at 56° to its shortest bond (to Y)"}}}, "structure": {"cell": {"a": 19.051, "b": 4.368, "c": 8.737, "beta": 103.35}, "sites": [["Y", "4i", 0.1623, 0, 0.0879], ["Y", "4i", 0.1691, 0, 0.577], ["Y", "4i", 0.4983, 0, 0.76], ["Sn", "2a", 0, 0, 0], ["Sb", "4i", 0.3331, 0, 0.6662], ["Te", "2c", 0, 0, 0.5], ["Te", "4i", 0.3321, 0, 0.1669]], "relaxed_in": "r²SCAN+rVV10", "starting_structure": "a calculated one from the Alexandria database"}, "ground_state": {"method": "r²SCAN+rVV10", "program": "dft", "energy_above_hull_meV_per_atom": 6, "magnetic_order": "none"}, "notes_on_the_results": {"notes": ["At Sb, a coarser mesh of k-points changes the quadrupole coupling by 0.07 mm/s.", "By Löwdin's projections, Sb's valence shell holds 1.51 s and 4.01 p electrons, of which the p orbital along the axis of Vzz holds 1.35 electrons, and the two across it 1.33 each on average. These counts move charge from anions to cations, so they compare only between sites with like neighbours, and to about 0.03 electron. In our tests an imbalance of under 0.2 electron followed the gradient poorly. In a few test crystals an s electron was worth about −19 mm/s of shift, and a p electron +1."]}, "run_times": {"this_property": ["r²SCAN+rVV10 single point with electric field gradients, 2 runs (12 atoms): 17 s (288 k-points) and 30 s (600 k-points) on 16 vCPUs (AMD EPYC).", "r²SCAN+rVV10 single point (12 atoms, 288 k-points): 25 s on 16 vCPUs (AMD EPYC).", "Together these used 19 vCPU-minutes."]}}